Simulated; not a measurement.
{"material": "amorphous Ta₄₈Bi₂₉Ge₁₂La₁₁ oxide", "family": "optical oxide films and glasses", "design": {"base": "Ta", "second": "Bi", "second_percent": 29, "third": "Ge", "third_percent": 12, "fourth": "La", "fourth_percent": 11}, "nominal_atomic_percent": {"Bi": 9.54, "Ge": 3.95, "La": 3.62, "O": 67.11, "Ta": 15.79}, "method": "The learned potential PET-MAD-S 1.6 cooled 6 melts of about 101 atoms (starting temperature 4100 to 4500 K) at 90 to 98 K/ps, with its pressure corrected to DFT's, to 45% of their starting temperature, and then to 300 K in a few ps. r²SCAN+rVV10 then relaxed each glass's atoms and volume at 0 K. Springs kept the hot anions from pairing. So fast a quench leaves more disorder than a real glass has, and the composition may really crystallise or unmix. VASP then calculated the cells in r²SCAN+rVV10 at one k-point, without spin. A cell counts as relaxed if no force is over 0.15 eV/Å. A learned potential proposes how the ions follow a strain or a field, and directions in which it slides are pinned. That can leave one cell's modulus a fifth too high. The moduli are Voigt's averages, an upper bound. Neighbours are counted within 1.32 times the cation's usual distance to its three nearest anions, and their means are over the cations. The mean bond length averages each kind of bond's median. The formation energy is from the elements' crystals and molecules, whose runs had their own cutoff and k-meshes, with no correction. ε∞ and the Born charges are plain r²SCAN's. ε∞ and the Born charges are from our DFT code, by perturbation theory on a 3×3×3 mesh, and the ions' part of κ from its r²SCAN+rVV10 forces at one k-point. For the charges and the ions' part, our DFT code first relaxed each cell's atoms and volume again, in r²SCAN+rVV10. ε∞, the other values and any relaxed structure shown are of the cells as VASP had relaxed them. The spectrum is VASP's r²SCAN+U, with a U of 3 eV on La's 4f shell, in Dudarev's form. It is of independent electrons on a 2×2×2 mesh, with the empty bands raised by HSE06's shift from r²SCAN+U's levels. Tauc's line is fitted where α is 30,000 to 200,000 per cm, and no gap is given where it ends well below the cells' lowest transitions. The index is at 633 nm, from our DFT code's ε∞, with that spectrum's dispersion.", "check_against_measurements": {"summary": "Against measurements on dense films and bulk glasses of oxides and oxynitrides, this method's mean error, and its root-mean-square error in a change, were: density 1% low and 5% (45 cases); Young's modulus 18% low and 21% (29 cases); index 1% high and 3% (34 cases); dielectric constant κ 3% low and 37% (76 cases); Tauc gap 13% low and 23% (31 cases, and 1 with no value). Over amorphous materials of all sorts, they were 1% high and 2% for 50 bond lengths, and 1% high and 13% for 53 coordination numbers. No formation energy or thermal conductivity was compared. Those cases had ε∞, the Born charges and the forces from VASP, so the index and κ with our DFT code's haven't been compared with measurements. Those cases had no U on La, so the Tauc gap and the index with it haven't been compared with measurements.", "properties": {"density": {"bar": "met", "least_change_taken_as_resolved": "12%"}, "Young's modulus": {"bar": "missed, with an error in a change of 21% (23% among films), against a bar of 11% and 64% for predicting no change", "least_change_taken_as_resolved": "26%"}, "refractive index": {"bar": "missed, with an error in a change of 4.1% among films, against a bar of 3.5% and 19% for predicting no change", "least_change_taken_as_resolved": "7%"}, "dielectric constant κ": {"bar": "missed, with an error in a change of 37% (45% among films), against a bar of 15% and 90% for predicting no change", "least_change_taken_as_resolved": "57%"}, "Tauc gap": {"bar": "missed, with an error in a change of 23%, against a bar of 9% and 39% for predicting no change", "least_change_taken_as_resolved": "26%"}, "mean bond length": {"bar": "missed, with an error in a change of 2.7% among films, against a bar of 2% and 22% for predicting no change", "least_change_taken_as_resolved": "4%"}, "mean coordination number": {"bar": "missed, with an error in a change of 13% (15% among films), against a bar of 10% and 69% for predicting no change", "least_change_taken_as_resolved": "17%"}}}, "density_g_per_cm3": {"mean": 7.665, "standard_error": 0.057, "cells": 6}, "youngs_modulus_gpa": {"mean": 75.398, "standard_error": 2.063, "cells": 6}, "refractive_index": {"mean": 2.152, "standard_error": 0.009, "cells": 4}, "static_dielectric_constant": {"mean": 22.05, "standard_error": 0.358, "cells": 4}, "tauc_gap_ev": {"mean": 4.373, "standard_error": 0.081, "cells": 4}, "mean_coordination": {"mean": 5.77, "standard_error": 0.045, "cells": 6}, "mean_bond_length_angstrom": {"mean": 2.138, "standard_error": 0.006, "cells": 6}, "formation_energy_ev_per_atom": {"mean": -2.587, "standard_error": 0.005, "cells": 6}, "reuss_lower_bound_on_youngs_modulus_gpa": 66.895, "neighbours": {"Bi": {"O": {"number": 5.759, "median_distance_angstrom": 2.33}}, "Ge": {"O": {"number": 4.208, "median_distance_angstrom": 1.769}}, "La": {"O": {"number": 7.682, "median_distance_angstrom": 2.515}}, "O": {"Bi": {"number": 0.819, "median_distance_angstrom": 2.33}, "Ge": {"number": 0.248, "median_distance_angstrom": 1.769}, "La": {"number": 0.414, "median_distance_angstrom": 2.515}, "Ta": {"number": 1.348, "median_distance_angstrom": 1.973}}, "Ta": {"O": {"number": 5.729, "median_distance_angstrom": 1.973}}}, "spectrum": {"note": "Near and below the gap it includes the defect states that so fast a quench leaves.", "photon_energy_ev": [3.4, 3.9, 4.4, 4.9, 5.4, 5.9, 6.4, 6.9, 7.4], "epsilon_2": [0.0, 0.0, 0.025, 0.623, 2.06, 3.979, 5.569, 6.104, 5.962]}, "notes_on_the_results": {"remarks": ["HSE06's highest filled and lowest empty levels at Γ, which may be a defect's, lie 4.50, 4.44, 4.36, 4.53 eV apart in the cells. It puts the six levels on each side of the gap 0.92 eV further apart, on average, than r²SCAN+U does.", "Tauc's line is fitted to the cells' mean r²SCAN+U spectrum of independent electrons, raised by that much, where α is 30,000 to 200,000 cm⁻¹. α first reaches 10,000 cm⁻¹ at 4.55 eV and 100,000 cm⁻¹ at 5.10 eV.", "The cells' own indices are 2.139, 2.165, 2.169, 2.135, and those cells' mean density is 7.607 g/cm³."]}, "run_times": ["r²SCAN response to a field in our DFT code, 8 runs (98 to 103 atoms): 41 to 62 s each on one H100.", "r²SCAN+rVV10 relaxation in our DFT code, 4 runs (98 to 103 atoms): 73 to 113 s each on 8 vCPUs (AMD EPYC).", "r²SCAN+rVV10 force constants in our DFT code, along moves proposed by the learned potential PET-MAD-S 1.6, 4 runs (98 to 103 atoms): 175 to 549 s each on 8 vCPUs (AMD EPYC, Intel Xeon)."]}